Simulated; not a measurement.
{"formula": "Ag3Mo2O8", "space_group": "Cmce", "property": "orbital make-up of the electronic states", "method": {"name": "r²SCAN, with Löwdin's projections of the states", "program": "our DFT code", "known_error": "In our tests on 61 crystals, our DFT code and VASP agreed within 0.05 eV on a centre and 1 point on a share nine times in ten, but another choice of orbitals often changes a share by 10 to 60% of itself, and typically moves a centre by 0.1 eV, or by 0.3 for an early metal's d and 0.7 for a metal's p."}, "notes": ["Our DFT code projects the states on free atoms' orbitals, made orthogonal by Löwdin's method, and our own script averages over energy, so counts and shares are approximate.", "A shell's centre is the mean energy of the middle 80% of its filled states, over all its element's atoms, and its marks are the means around their 10% and 90% points. Its count includes its share of the bonds, so a formally empty shell has one too.", "What a shell has below the lowest energy that is counted, as in the 2s bands of N, O and F, is left out, so its count can be short.", "Energies are from the Fermi level, and states are counted down to −12 eV. A shell may have gaps between its marks, so its centre is a mean and needn't be a level. Weight in a distant band can pull a mark far out, and the centre too.", "Densities of states are of both spins, and are converged to about 5%, except beside narrow peaks and in dips. Those at the Fermi level are averaged over about 0.1 eV, so beside a steep edge they take in its tail.", "The rest of the states lies in shells that aren't named, such as most elements' outer s, or in no orbital, as between the atoms. Most metals' empty p shells aren't projected on, so their neighbours' counts and shares take in part of that weight.", "The remaining notes are on the crystal's structure and ground state.", "Without a U, r²SCAN can turn an insulating oxide or halide with moments into a metal.", "r²SCAN can give a metal moments that are too large, or that the real one lacks, and can choose the wrong order."], "caution": "The crystal's structure or ground state is in some doubt; see the notes after the results.", "structure": {"cell": {"a": 6.947, "b": 12.777, "c": 8.724}, "sites": [["Ag", "4a", 0, 0, 0], ["Ag", "8e", 0.25, 0.1254, 0.25], ["Mo", "8f", 0, 0.1314, 0.6121], ["O", "8f", 0, 0.0222, 0.7402], ["O", "8f", 0, 0.2508, 0.2183], ["O", "16g", 0.2106, 0.1238, 0.4977]], "relaxed_in": "r²SCAN", "starting_structure": "a calculated one from the Alexandria database"}, "values": {"filled_shells": {"Ag 4d": {"electrons_per_atom": 9.7, "centre_eV": -2.09, "lower_mark_eV": -4.3, "upper_mark_eV": -0.6}, "Mo 4d": {"electrons_per_atom": 3.5, "centre_eV": -4.8, "lower_mark_eV": -5.7, "upper_mark_eV": -2.0}, "O 2p": {"electrons_per_atom": 4.8, "centre_eV": -3.39, "lower_mark_eV": -5.5, "upper_mark_eV": -1.0}}, "states_at_the_fermi_level_per_eV_per_atom": 0.19, "mean_states_per_eV_per_atom_in_ranges_from_the_fermi_level": {"−1.5 to 0 eV": 0.85, "−0.3 to 0 eV": 0.68, "0 to 0.3 eV": 0.19, "0 to 1.5 eV": 0.051}, "shares_at_the_fermi_level_percent": {"Ag 4d": 56, "O 2p": 35, "Mo 4d": 3, "the rest": 5}, "states_at_the_fermi_level_per_eV_per_atom_of_its_element": {"Ag 4d": 0.46, "Mo 4d": 0.043, "O 2p": 0.11}}, "ground_state": {"method": "r²SCAN", "program": "our DFT code", "energy_above_hull_meV_per_atom": 31, "magnetic_order": "ferromagnetic", "kind_of_order_is_decided_in_this_method": false}, "notes_on_the_results": {"notes": ["Within 1.5 eV of the Fermi level the density of states, per eV and atom and averaged over about 0.1 eV, is highest (1.17) at the lower end of that range. Within 1.5 eV of the Fermi level it is lowest (0.000) at the upper end of that range.", "The remaining notes are on the crystal's structure and ground state.", "The magnetic order is undecided, since the lowest states are too close to rank with confidence."]}, "run_times": {"this_property": ["Our DFT code, r²SCAN single point with density of states (26 atoms, 144 k-points, 968-point k-mesh for the density of states, spin-polarised): 2.3 min on 16 vCPUs (AMD EPYC)."]}}